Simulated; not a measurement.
{"formula": "Y6IrAg5", "space_group": "Cmmm", "property": "relaxed structure and formation energy", "method": {"name": "r²SCAN", "program": "dft", "known_error": "On alloys and other crystals with few anions or none in our tests, it missed measured formation enthalpies by 0.05 eV per atom and volumes by 1.5% on average. Its competing phases and elements may have used any of our builds. Put on one zero, their energies agreed within 0.13 meV per atom in nine of ten, but about one magnetic run in fifty ended in another state."}, "notes": ["A learned potential took the relaxation's first steps, and DFT finished it. No distortion of lower symmetry was looked for, except any that an order of spins or orbitals brings, so the crystal may be unstable against one.", "The values with spin–orbit coupling rest on a further run, with no atom moved. All the others leave it out.", "The hull is built from a list of measured and predicted phases of these elements, in the same method. Most of those were relaxed by a learned potential and then loosely by DFT, which in a few left the potential's cell as it was.", "In our tests the cohesive energies of 22 transition metals missed by 0.4 eV per atom on average, and a compound carries its elements' errors in proportion.", "The states at the Fermi level are averaged over about 0.1 eV.", "A label such as Y1 counts that element's sites, in the structure's order.", "The formation energy is relative to hcp Y (ferromagnetic in r²SCAN, unlike the real metal; the moments lower that metal by about 40 meV per Y atom), fcc Ir and fcc Ag.", "Our list of phases has no other structure of this formula, so none was compared."], "values": {"formation_energy_eV_per_atom": -0.435, "energy_above_hull_meV_per_atom": 1, "cohesive_energy_eV_per_atom": 4.28, "band_gap_eV": 0.0, "states_at_fermi_level_per_eV_per_atom": 0.64, "unenhanced_sommerfeld_coefficient_mJ_per_K2_per_mol_of_atoms": 1.51, "density_g_per_cm3": 7.58, "volume_Å3_per_atom": 23.1, "magnetic_order": "none", "formation_energy_with_spin_orbit_eV_per_atom": -0.434, "band_gap_with_spin_orbit_eV": 0.0, "states_at_fermi_level_with_spin_orbit_per_eV_per_atom": 0.63, "dimensions_of_bonding": 3, "is_polar": false, "nearest_neighbours_Å": {"Y–Ir": 2.99, "Y–Ag": 3.04}, "neighbours": {"Y1": "2 Ir at 3.04 Å, 6 Ag at 3.17 Å and 5 Y (1 at 3.39 and 4 at 3.50 Å)", "Y2": "1 Ir at 2.99 Å, 7 Ag at 3.04 to 3.24 Å and 3 Y (2 at 3.50 and 1 at 3.51 Å)", "Ir": "8 Y (4 at 2.99 and 4 at 3.04 Å) [cube]", "Ag1": "8 Y (4 at 3.04 and 4 at 3.17 Å) and 4 Ag at 3.58 Å", "Ag2": "8 Y (2 at 3.07, 4 at 3.09 and 2 at 3.17 Å) and 4 Ag (2 at 3.39 and 2 at 3.61 Å)", "Ag3": "8 Y (4 at 3.14, 2 at 3.17 and 2 at 3.24 Å) and 6 Ag (4 at 3.58 and 2 at 3.61 Å)"}, "shortest_distances_of_other_pairs_Å": {"Ir–Ag": 3.61}, "lowest_mixture_of_other_formulas": [{"formula": "Y4IrAg3", "space_group": "R-3m", "share_of_atoms": 0.667, "formation_energy_eV_per_atom": -0.493, "structure_is_by_analogy": true}, {"formula": "YAg", "space_group": "Pm-3m", "share_of_atoms": 0.333, "formation_energy_eV_per_atom": -0.323, "structure_is_from": "the Materials Project"}], "energy_above_that_mixture_meV_per_atom": 1}, "structure": {"cell": {"a": 5.053, "b": 15.205, "c": 7.214}, "sites": [["Y", "4k", 0, 0, 0.2349], ["Y", "8n", 0, 0.3411, 0.2432], ["Ir", "2b", 0.5, 0, 0], ["Ag", "2c", 0.5, 0, 0.5], ["Ag", "4i", 0, 0.1758, 0], ["Ag", "4j", 0, 0.1665, 0.5]], "relaxed_in": "r²SCAN", "before_relaxation": {"source": "a calculated one from the Alexandria database", "space_group": "Cmmm", "cell": {"a": 5.077, "b": 15.3, "c": 7.259}, "sites": [["Y", "4k", 0, 0, 0.2344], ["Y", "8n", 0, 0.3413, 0.2431], ["Ir", "2b", 0.5, 0, 0], ["Ag", "2c", 0.5, 0, 0.5], ["Ag", "4i", 0, 0.176, 0], ["Ag", "4j", 0, 0.1667, 0.5]]}}, "notes_on_the_results": {"notes": ["The relaxed crystal is itself among the listed phases, one from Alexandria.", "No lower state came from starting with parallel or opposed spins."]}, "run_times": {"relaxation_and_ground_state": ["The learned potential PET-MAD, first guess at the structure, which DFT may not use (12 atoms): 12 s on 4 vCPUs (AMD EPYC).", "r²SCAN single point, 13 runs (12 atoms): from 13 s (144 k-points, light settings) to 39 s (144 k-points, spin-polarised, light settings) on 4 vCPUs (AMD EPYC), summing to 5.9 min.", "r²SCAN single point, 5 runs: from 12 s (12 atoms, 320 k-points) to 21 s (24 atoms, 80 k-points, spin-polarised, light settings) on 16 vCPUs (AMD EPYC), summing to 89 s.", "r²SCAN relaxation, 2 runs (12 atoms): 14 s (144 k-points, 5 steps) and 17 s (320 k-points, 4 steps) on 16 vCPUs (AMD EPYC).", "r²SCAN single point with band energies (12 atoms, 160 k-points, bands at 152 k-points): 15 s on 16 vCPUs (AMD EPYC).", "r²SCAN single point with density of states (12 atoms, 72 k-points, 576-point k-mesh for the density of states): 7 s on 16 vCPUs (AMD EPYC).", "r²SCAN+SOC single point with density of states (12 atoms, 72 k-points, 576-point k-mesh for the density of states): 36 s on 16 vCPUs (AMD EPYC).", "Together these used 72 vCPU-minutes."]}}